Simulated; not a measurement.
{"formula": "NiTiTaO6", "space_group": "P4_2nm", "property": "effective masses", "method": {"name": "r²SCAN+U without spin–orbit coupling or phonons, as the bare bands' conductivity masses, averaged over each edge's carriers at 300 K", "program": "The DFT code and BoltzTraP2 26.3.1"}, "notes": ["A carrier's mass is the harmonic mean over directions.", "The distance to the next band is the least at one k-point, among the states within 0.1 eV of the edge.", "The masses are averaged over magnetic domains.", "The moments are held in their order, which a real crystal may have lost at 300 K. Another order, even of nearly the same energy, can halve or double a heavy mass.", "These masses can depend strongly on the U, and with the same U two codes differed by a quarter in one of our tests. Real carriers in such a crystal may hop as small polarons, which are left out.", "The remaining notes are on the crystal's structure and ground state.", "In our tests on oxides, the gap in r²SCAN with a U missed measured ones by 0.5 eV on average, and was about as often too wide as too narrow.", "r²SCAN+U can choose the wrong magnetic order, or give one to a crystal that really has none."], "caution": "Some of these results are doubtful; see the notes after them.", "values": {"electron_mass_mₑ": 12, "electron_masses_by_direction_mₑ": {"in the ab plane": 11, "along c": 14}, "electron_density_of_states_mass_mₑ": 8.1, "effective_density_of_conduction_states_at_300_K_per_cm3": 5.8e+20, "distance_to_the_next_conduction_band_of_its_spin_eV": 0.0, "hole_mass_mₑ": 1.9, "hole_masses_by_direction_mₑ": {"in the ab plane": 1.8, "along c": 2.3}, "hole_density_of_states_mass_mₑ": 1.9, "effective_density_of_valence_states_at_300_K_per_cm3": 6.7e+19, "distance_to_the_next_valence_band_of_its_spin_eV": 0.12}, "structure": {"cell": {"a": 4.649, "c": 8.836}, "sites": [["Ni", "2a", 0, 0, 0], ["Ti", "2a", 0, 0, 0.3337], ["Ta", "2a", 0, 0, 0.665], ["O", "4c", 0.1916, 0.1916, 0.4976], ["O", "4c", 0.1923, 0.1923, 0.1641], ["O", "4c", 0.195, 0.195, 0.8359]], "relaxed_in": "r²SCAN+U (U = 2.4 eV on Ni and 1.4 eV on Ti)", "starting_structure": "a calculated one from the Alexandria database"}, "ground_state": {"method": "r²SCAN+U", "program": "dft", "energy_above_hull_meV_per_atom": 75, "magnetic_order": "antiferromagnetic"}, "notes_on_the_results": {"notes": ["The gap of these bands, 0.67 eV, is well under HSE06's, 2.10, but HSE06 can overstate the gaps of such compounds, so either may be the nearer.", "The magnetic cell is twice as large as the crystal's primitive cell. That folds the bands, so the next band can be the same one, brought from another wavevector."], "on_the_method": {"known_error": "We have no test on magnets or on bands as narrow as its electrons', whose masses depend strongly on the functional and the U, and whose real carriers often hop as small polarons."}}, "run_times": {"this_property": ["r²SCAN+U single point with band energies, 8 runs (36 atoms, 96 k-points, spin-polarised): from 98 s (bands at 38 k-points) to 5.0 min (bands at 291 k-points) on 16 vCPUs (AMD EPYC), summing to 25 min.", "BoltzTraP2, band interpolation and Boltzmann transport (36 atoms, 16 bands, 515 irreducible k-points): 30 s on 4 vCPUs (AMD EPYC).", "Together these used 6.7 vCPU-hours."]}}